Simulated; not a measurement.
{"formula": "La2Pd3InGa4", "space_group": "P-4m2", "property": "plasma frequency and Fermi velocity", "method": {"name": "r²SCAN", "program": "The DFT code and BoltzTraP2 26.3.1", "known_error": "In our tests on 28 metals, its plasma frequencies missed the measured ones by 13% in the median and were mostly too high, most of all in the magnets Fe and FeSn, at 1.7 and 2.6 times the measured."}, "notes": ["BoltzTraP2 interpolated the bands from 1650 irreducible k-points. The sums over the Fermi surface are at 300 K, without spin–orbit coupling. The plasma frequency is Drude's, unscreened. All electrons are taken to have one mean free path λ, which isn't calculated. Correlations that make electrons heavier are left out."], "values": {"plasma_frequency_eV": 4.13, "rms_fermi_velocity_1e5_m_per_s": 5.18, "resistivity_times_mean_free_path_1e-16_ohm_m2": 15.7, "lowest_plasma_frequency_eV": 2.67, "highest_plasma_frequency_eV": 4.69, "resistivity_times_mean_free_path_along_best_axis_1e-16_ohm_m2": 12.1, "resistivity_times_mean_free_path_along_worst_axis_1e-16_ohm_m2": 38.1}, "structure": {"cell": {"a": 4.366, "c": 10.714}, "sites": [["La", "2g", 0, 0.5, 0.261], ["Pd", "1a", 0, 0, 0], ["Pd", "2g", 0, 0.5, 0.6213], ["In", "1b", 0.5, 0.5, 0], ["Ga", "1c", 0.5, 0.5, 0.5], ["Ga", "1d", 0, 0, 0.5], ["Ga", "2g", 0, 0.5, 0.8528]], "relaxed_in": "r²SCAN", "starting_structure": "a calculated one from the Alexandria database"}, "ground_state": {"method": "r²SCAN", "program": "dft", "energy_above_hull_meV_per_atom": 25, "magnetic_order": "none"}, "notes_on_the_results": {"notes": ["The plasma frequency is 4.69 eV in the ab plane and 2.67 along c, with a root mean square of 4.13. On their own k-mesh, these sums have 0.50 states per eV and atom at the Fermi level.", "The resistivity times λ is 12.1 × 10⁻¹⁶ Ω m² in the ab plane and 38.1 along c, with a harmonic mean of 15.7."]}, "run_times": {"this_property": ["r²SCAN single point with band energies (10 atoms, 256 k-points, bands at 50 k-points): 29 s on 4 vCPUs (AMD EPYC).", "r²SCAN single point with band energies, 9 runs (10 atoms, 256 k-points): from 13 s (bands at 105 k-points) to 42 s (bands at 825 k-points) on 16 vCPUs (AMD EPYC), summing to 4.9 min.", "BoltzTraP2, band interpolation and Boltzmann transport, 5 runs (10 atoms): from 4 s (7 bands, 50 irreducible k-points) to 23 s (8 bands, 1,650 irreducible k-points) on 4 vCPUs (AMD EPYC), summing to 44 s.", "Together these used 83 vCPU-minutes."]}}